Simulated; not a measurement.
{"formula": "Ca2Ir3PdSn4", "space_group": "P-4m2", "property": "Mössbauer parameters", "of": {"nucleus": "119Sn"}, "method": {"name": "r²SCAN", "program": "dft", "known_error": "In our tests its isomer shifts missed 27 measured ones by 0.12 mm/s on average, and its splittings were typically a quarter off, and too large for tin(II)."}, "notes": ["The parameters are for atoms at rest. Velocities are for the γ ray of 23.87 keV. The splitting has the sign of eQVzz, for the excited level's tabulated quadrupole moment Q of −132 mb (Stone, IAEA, INDC(NDS)-0833, 2021). A site's number counts its element's sites in the structure's order.", "The isomer shift is against CaSnO₃ or SnO₂, from the density at the nucleus by a straight line that is fitted to the measured shifts of 27 sites. How well it ranks similar crystals hasn't been tested.", "Spin–orbit coupling is left out, which can move the gradients at and beside Ir and Sn. In our tests it moved some heavy elements' by next to nothing, and Bi's in Bi₂Se₃ by over half.", "Where the asymmetry is near 1, the signs and Vzz's axis say little."], "values": {"sites": {"Sn1": {"isomer_shift_mm_per_s": 1.56, "quadrupole_splitting_mm_per_s": 0.54, "Vzz_1e21_V_per_m2": -6.46, "asymmetry": 0, "Vzz_axis": "along c"}, "Sn2": {"isomer_shift_mm_per_s": 1.55, "quadrupole_splitting_mm_per_s": 0.61, "Vzz_1e21_V_per_m2": -7.4, "asymmetry": 0, "Vzz_axis": "along c"}, "Sn3": {"isomer_shift_mm_per_s": 1.62, "quadrupole_splitting_mm_per_s": -0.97, "Vzz_1e21_V_per_m2": 10.5, "asymmetry": 0.85, "Vzz_axis": "at right angles to c"}}, "mean_isomer_shift_mm_per_s": 1.59}, "structure": {"cell": {"a": 4.463, "c": 10.887}, "sites": [["Ca", "2g", 0, 0.5, 0.2475], ["Ir", "1a", 0, 0, 0], ["Ir", "2g", 0, 0.5, 0.6325], ["Pd", "1b", 0.5, 0.5, 0], ["Sn", "1c", 0.5, 0.5, 0.5], ["Sn", "1d", 0, 0, 0.5], ["Sn", "2g", 0, 0.5, 0.8701]], "relaxed_in": "r²SCAN", "starting_structure": "a calculated one from the Alexandria database"}, "ground_state": {"method": "r²SCAN", "program": "dft", "energy_above_hull_meV_per_atom": 40, "magnetic_order": "none"}, "notes_on_the_results": {"notes": ["By Löwdin's projections, Sn1's valence shell holds 1.36 s and 2.72 p electrons, of which the p orbital along the axis of Vzz holds 1.02 electrons, and the two across it 0.85 each on average; Sn2's valence shell holds 1.35 s and 2.72 p electrons, of which the p orbital along the axis of Vzz holds 1.02 electrons, and the two across it 0.85 each on average; Sn3's valence shell holds 1.40 s and 2.90 p electrons, of which the p orbital along the axis of Vzz holds 0.95 electrons, and the two across it 0.98 each on average. These counts move charge from anions to cations, so they compare only between sites with like neighbours, and to about 0.03 electron. In our tests an imbalance of under 0.2 electron followed the gradient poorly. In a few test crystals an s electron was worth about +3.6 mm/s of shift, and a p electron −0.4."]}, "run_times": {"this_property": ["r²SCAN single point with electric field gradients (10 atoms, 1,960 k-points): 32 s on 16 vCPUs (AMD EPYC).", "r²SCAN single point with electric field gradients (10 atoms, 784 k-points): 70 s on 4 vCPUs (AMD EPYC).", "r²SCAN single point (10 atoms, 384 k-points): 42 s on 4 vCPUs (AMD EPYC).", "Together these used 16 vCPU-minutes."]}}